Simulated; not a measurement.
{"series": "O K edges: oxygen vacancies in amorphous In–Ga–Zn oxides with In:Ga = 1:1", "what_changes": "Zn's share of the cations, and the rate of cooling where the members' names differ in it", "about": "These values are gathered from the members' own records, and the series may have further members that aren't given here. A pair of members is compared in the methods that have both. The methods disagree on it if two put it in opposite orders, each by more than any stated margin, and it's otherwise too close to tell if one is within that margin. Signs are counted likewise. A percentage is null where the mean size is within the margin. Agreement between methods doesn't show that they're right.", "quantities": [{"quantity": "the mean over a film of the change from the perfect film in the edge of the most changed O within 4 Å at charge +2, in eV", "methods_and_checks": ["Plane-wave PAW DFT in VASP 6.6.1, with the potentials In_d, Ga_d_GW, Zn, O and H, at 450 eV, in a periodic amorphous cell of about 72 metal atoms, made self-consistent at the one k-point (¼, ¼, ¼). Each run begins with a rough one in PBEsol, which in a charged cell gives a BRMIX warning, as it starts from neutral atoms. Every run is a single point at a structure that r²SCAN relaxed in our DFT code, in a cell that a learned potential had quenched. A defect's structure is a minimum from a search about one site. It needn't be the lowest there, nor its charge the stable one. The cell has one defect for about 100 O, and a uniform background cancels any charge. Its O are matched to the perfect film's by the least movement, which also names any vacant site, and a distance from the defect is from the nearest of that site and its H. The O K edge is the absorption of X-rays by one O's 1s electron, in the dipole approximation, as the mean of three polarisations. The cell is made self-consistent, without spin, with a whole 1s electron or half of one taken from that O and from the cell, in the meta-GGA r²SCAN or LAK. With that density held, the empty levels are found at four special k-points. A line's energy is its level, plus the cost in total energy of the whole hole in the same functional, plus one constant for each method, which puts crystalline ZnO's highest peak at 537.6 eV, the median of seven published spectra, which span 1.1 eV. Lines are Gaussians, 1 eV wide at half height, and there are no vibrations or excitations of a second electron. Everything is for 528 to 548 eV. The edge is where the cross-section first reaches 0.25 Mb, the mean energy is weighted by it, and a peak is a maximum that stands out by 3% of the highest. An initial-state shift is the depth of r²SCAN's 1s level with no hole, less the mean in the perfect cell. For that, the levels of the half of the atoms that lie furthest from the defect are aligned with the perfect cell's. The O is the hydroxyl's, or at a vacancy the one within 4 Å whose level the vacancy changes most, up or down. It's compared with the O at the same site of the perfect film. A film's spectrum would be the mean over all its O. In, Ga and Zn count as bonded to O within 2.65, 2.35 and 2.5 Å, and to H within 2.45, 2.2 and 2.25, and H to O within 1.3. At three sites in r²SCAN with a whole hole, a 3×3×3 mesh in place of the four k-points changed the cross-section by 1% on average, and moved the edge and peaks by at most 0.1 eV, though a faint peak can come or go. No larger cell was tried, and no second code has repeated a spectrum. Six measured peaks of crystalline β-Ga₂O₃, In₂O₃ and Mg(OH)₂ were compared with our nearest ones. On the scale that we had fixed beforehand, from the highest peaks of ZnO and MgO, r²SCAN's with a whole hole were 1.0 eV off on average, or 30% of the peaks' spacing, which misses our bar of 15%. That matched different peaks of MgO, so after seeing the spectra we set the scale here on ZnO alone. On it the miss is 0.5 eV (15%) with a whole hole in either functional, which is no fresh test. Half a hole does as well on the oxides, but gives no separate first peak in the hydroxide. The heights weren't checked, and we found no measured spectrum of a film like these or of a defect. Sites with no such form, which can be most of them, give no value. Two sites that lead to one form count once, and a quantity is over those that have it in all its methods. The methods share their atoms, so they can agree on a difference that is only the sample's scatter."], "members": [{"member": "In:Ga:Zn = 1:1:0, cooled at 10 K/ps", "note": "Over 38 values, with a standard error of about 0.08. In 12, the form leaves a lasting rearrangement of the film. In 12, the form lies over another that a wider search found at its site. In 1, the form relaxes to another structure in HSE06.", "r²SCAN, whole hole": -0.01, "r²SCAN, half a hole": -0.05, "LAK, whole hole": -0.05}, {"member": "In:Ga:Zn = 1:1:1, cooled at 10 K/ps", "note": "Over 71 values, with a standard error of about 0.05. In 12, the form lies over another that a wider search found at its site. In 19, the form leaves a lasting rearrangement of the film.", "r²SCAN, whole hole": -0.05, "r²SCAN, half a hole": -0.1, "LAK, whole hole": -0.09}, {"member": "In:Ga:Zn = 1:1:2, cooled at 30 K/ps", "note": "Over 35 values, with a standard error of about 0.08. In 18, the form leaves a lasting rearrangement of the film. In 1, the form relaxes to another structure in HSE06. In 6, the form lies over another that a wider search found at its site.", "r²SCAN, whole hole": -0.21, "r²SCAN, half a hole": -0.25, "LAK, whole hole": -0.26}, {"member": "In:Ga:Zn = 1:1:4, cooled at 10 K/ps", "note": "Over 24 values, with a standard error of about 0.10. In 6, the form leaves a lasting rearrangement of the film. In 2, the form lies over another that a wider search found at its site.", "r²SCAN, whole hole": -0.12, "r²SCAN, half a hole": -0.19, "LAK, whole hole": -0.16}], "agreement": {"margin": 0.14, "all methods": {"on_each_member's_sign": {"agree": 1, "disagree": 0, "too_close_to_tell": 3}, "on_each_pair's_order": {"agree": 2, "disagree": 0, "too_close_to_tell": 4}}, "r²SCAN, half a hole against r²SCAN, whole hole": {"on_each_member's_sign": {"agree": 1, "disagree": 0, "too_close_to_tell": 3}, "on_each_pair's_order": {"agree": 2, "disagree": 0, "too_close_to_tell": 4}, "mean_difference": -0.05, "mean_absolute_difference_as_percent_of_the_mean_size": null, "mean_absolute_difference_in_changes_between_members_as_percent_of_their_mean_size": null}, "LAK, whole hole against r²SCAN, whole hole": {"on_each_member's_sign": {"agree": 1, "disagree": 0, "too_close_to_tell": 3}, "on_each_pair's_order": {"agree": 2, "disagree": 0, "too_close_to_tell": 4}, "mean_difference": -0.0425, "mean_absolute_difference_as_percent_of_the_mean_size": null, "mean_absolute_difference_in_changes_between_members_as_percent_of_their_mean_size": null}}}, {"quantity": "the mean over a film of the change from the perfect film in the edge of the most changed O within 4 Å at charge 0, in eV", "methods_and_checks": ["Plane-wave PAW DFT in VASP 6.6.1, with the potentials In_d, Ga_d_GW, Zn, O and H, at 450 eV, in a periodic amorphous cell of about 72 metal atoms, made self-consistent at the one k-point (¼, ¼, ¼). Each run begins with a rough one in PBEsol, which in a charged cell gives a BRMIX warning, as it starts from neutral atoms. Every run is a single point at a structure that r²SCAN relaxed in our DFT code, in a cell that a learned potential had quenched. A defect's structure is a minimum from a search about one site. It needn't be the lowest there, nor its charge the stable one. The cell has one defect for about 100 O, and a uniform background cancels any charge. Its O are matched to the perfect film's by the least movement, which also names any vacant site, and a distance from the defect is from the nearest of that site and its H. The O K edge is the absorption of X-rays by one O's 1s electron, in the dipole approximation, as the mean of three polarisations. The cell is made self-consistent, without spin, with a whole 1s electron or half of one taken from that O and from the cell, in the meta-GGA r²SCAN or LAK. With that density held, the empty levels are found at four special k-points. A line's energy is its level, plus the cost in total energy of the whole hole in the same functional, plus one constant for each method, which puts crystalline ZnO's highest peak at 537.6 eV, the median of seven published spectra, which span 1.1 eV. Lines are Gaussians, 1 eV wide at half height, and there are no vibrations or excitations of a second electron. Everything is for 528 to 548 eV. The edge is where the cross-section first reaches 0.25 Mb, the mean energy is weighted by it, and a peak is a maximum that stands out by 3% of the highest. An initial-state shift is the depth of r²SCAN's 1s level with no hole, less the mean in the perfect cell. For that, the levels of the half of the atoms that lie furthest from the defect are aligned with the perfect cell's. The O is the hydroxyl's, or at a vacancy the one within 4 Å whose level the vacancy changes most, up or down. It's compared with the O at the same site of the perfect film. A film's spectrum would be the mean over all its O. In, Ga and Zn count as bonded to O within 2.65, 2.35 and 2.5 Å, and to H within 2.45, 2.2 and 2.25, and H to O within 1.3. At three sites in r²SCAN with a whole hole, a 3×3×3 mesh in place of the four k-points changed the cross-section by 1% on average, and moved the edge and peaks by at most 0.1 eV, though a faint peak can come or go. No larger cell was tried, and no second code has repeated a spectrum. Six measured peaks of crystalline β-Ga₂O₃, In₂O₃ and Mg(OH)₂ were compared with our nearest ones. On the scale that we had fixed beforehand, from the highest peaks of ZnO and MgO, r²SCAN's with a whole hole were 1.0 eV off on average, or 30% of the peaks' spacing, which misses our bar of 15%. That matched different peaks of MgO, so after seeing the spectra we set the scale here on ZnO alone. On it the miss is 0.5 eV (15%) with a whole hole in either functional, which is no fresh test. Half a hole does as well on the oxides, but gives no separate first peak in the hydroxide. The heights weren't checked, and we found no measured spectrum of a film like these or of a defect. Sites with no such form, which can be most of them, give no value. Two sites that lead to one form count once, and a quantity is over those that have it in all its methods. The methods share their atoms, so they can agree on a difference that is only the sample's scatter."], "members": [{"member": "In:Ga:Zn = 1:1:0, cooled at 10 K/ps", "note": "Over 32 values, with a standard error of about 0.06. In 1, the form is shallow in r²SCAN, and may ionise in a larger cell. In 4, the form leaves a lasting rearrangement of the film. In 1, the form relaxes to another structure in HSE06.", "r²SCAN, whole hole": -0.3, "r²SCAN, half a hole": -0.4, "LAK, whole hole": -0.32}, {"member": "In:Ga:Zn = 1:1:1, cooled at 10 K/ps", "note": "Over 64 values, with a standard error of about 0.05. In 6, the form is shallow in r²SCAN, and may ionise in a larger cell. In 7, the form leaves a lasting rearrangement of the film.", "r²SCAN, whole hole": -0.23, "r²SCAN, half a hole": -0.32, "LAK, whole hole": -0.24}, {"member": "In:Ga:Zn = 1:1:2, cooled at 30 K/ps", "note": "Over 32 values, with a standard error of about 0.07. In 6, the form leaves a lasting rearrangement of the film. In 1, the form relaxes to another structure in HSE06. In 1, the form is shallow in r²SCAN, and may ionise in a larger cell.", "r²SCAN, whole hole": -0.16, "r²SCAN, half a hole": -0.22, "LAK, whole hole": -0.16}, {"member": "In:Ga:Zn = 1:1:4, cooled at 10 K/ps", "note": "Over 25 values, with a standard error of about 0.07. In 2, the form is shallow in r²SCAN, and may ionise in a larger cell. In 1, the form lies over another that a wider search found at its site. In 2, the form leaves a lasting rearrangement of the film.", "r²SCAN, whole hole": -0.21, "r²SCAN, half a hole": -0.33, "LAK, whole hole": -0.23}], "agreement": {"margin": 0.1, "all methods": {"on_each_member's_sign": {"agree": 4, "disagree": 0}, "on_each_pair's_order": {"agree": 1, "disagree": 0, "too_close_to_tell": 5}}, "r²SCAN, half a hole against r²SCAN, whole hole": {"on_each_member's_sign": {"agree": 4, "disagree": 0}, "on_each_pair's_order": {"agree": 1, "disagree": 0, "too_close_to_tell": 5}, "mean_difference": -0.0925, "mean_absolute_difference_as_percent_of_the_mean_size": 41.1, "mean_absolute_difference_in_changes_between_members_as_percent_of_their_mean_size": null}, "LAK, whole hole against r²SCAN, whole hole": {"on_each_member's_sign": {"agree": 4, "disagree": 0}, "on_each_pair's_order": {"agree": 1, "disagree": 0, "too_close_to_tell": 5}, "mean_difference": -0.0125, "mean_absolute_difference_as_percent_of_the_mean_size": 5.6, "mean_absolute_difference_in_changes_between_members_as_percent_of_their_mean_size": null}}}, {"quantity": "the mean over a film of the change from the perfect film in the mean energy of the most changed O within 4 Å at charge +2, in eV", "methods_and_checks": ["Plane-wave PAW DFT in VASP 6.6.1, with the potentials In_d, Ga_d_GW, Zn, O and H, at 450 eV, in a periodic amorphous cell of about 72 metal atoms, made self-consistent at the one k-point (¼, ¼, ¼). Each run begins with a rough one in PBEsol, which in a charged cell gives a BRMIX warning, as it starts from neutral atoms. Every run is a single point at a structure that r²SCAN relaxed in our DFT code, in a cell that a learned potential had quenched. A defect's structure is a minimum from a search about one site. It needn't be the lowest there, nor its charge the stable one. The cell has one defect for about 100 O, and a uniform background cancels any charge. Its O are matched to the perfect film's by the least movement, which also names any vacant site, and a distance from the defect is from the nearest of that site and its H. The O K edge is the absorption of X-rays by one O's 1s electron, in the dipole approximation, as the mean of three polarisations. The cell is made self-consistent, without spin, with a whole 1s electron or half of one taken from that O and from the cell, in the meta-GGA r²SCAN or LAK. With that density held, the empty levels are found at four special k-points. A line's energy is its level, plus the cost in total energy of the whole hole in the same functional, plus one constant for each method, which puts crystalline ZnO's highest peak at 537.6 eV, the median of seven published spectra, which span 1.1 eV. Lines are Gaussians, 1 eV wide at half height, and there are no vibrations or excitations of a second electron. Everything is for 528 to 548 eV. The edge is where the cross-section first reaches 0.25 Mb, the mean energy is weighted by it, and a peak is a maximum that stands out by 3% of the highest. An initial-state shift is the depth of r²SCAN's 1s level with no hole, less the mean in the perfect cell. For that, the levels of the half of the atoms that lie furthest from the defect are aligned with the perfect cell's. The O is the hydroxyl's, or at a vacancy the one within 4 Å whose level the vacancy changes most, up or down. It's compared with the O at the same site of the perfect film. A film's spectrum would be the mean over all its O. In, Ga and Zn count as bonded to O within 2.65, 2.35 and 2.5 Å, and to H within 2.45, 2.2 and 2.25, and H to O within 1.3. At three sites in r²SCAN with a whole hole, a 3×3×3 mesh in place of the four k-points changed the cross-section by 1% on average, and moved the edge and peaks by at most 0.1 eV, though a faint peak can come or go. No larger cell was tried, and no second code has repeated a spectrum. Six measured peaks of crystalline β-Ga₂O₃, In₂O₃ and Mg(OH)₂ were compared with our nearest ones. On the scale that we had fixed beforehand, from the highest peaks of ZnO and MgO, r²SCAN's with a whole hole were 1.0 eV off on average, or 30% of the peaks' spacing, which misses our bar of 15%. That matched different peaks of MgO, so after seeing the spectra we set the scale here on ZnO alone. On it the miss is 0.5 eV (15%) with a whole hole in either functional, which is no fresh test. Half a hole does as well on the oxides, but gives no separate first peak in the hydroxide. The heights weren't checked, and we found no measured spectrum of a film like these or of a defect. Sites with no such form, which can be most of them, give no value. Two sites that lead to one form count once, and a quantity is over those that have it in all its methods. The methods share their atoms, so they can agree on a difference that is only the sample's scatter."], "members": [{"member": "In:Ga:Zn = 1:1:0, cooled at 10 K/ps", "note": "Over 38 values, with a standard error of about 0.04. In 12, the form leaves a lasting rearrangement of the film. In 12, the form lies over another that a wider search found at its site. In 1, the form relaxes to another structure in HSE06.", "r²SCAN, whole hole": -0.06, "r²SCAN, half a hole": -0.09, "LAK, whole hole": -0.08}, {"member": "In:Ga:Zn = 1:1:1, cooled at 10 K/ps", "note": "Over 71 values, with a standard error of about 0.03. In 12, the form lies over another that a wider search found at its site. In 19, the form leaves a lasting rearrangement of the film.", "r²SCAN, whole hole": -0.1, "r²SCAN, half a hole": -0.16, "LAK, whole hole": -0.11}, {"member": "In:Ga:Zn = 1:1:2, cooled at 30 K/ps", "note": "Over 35 values, with a standard error of about 0.04. In 18, the form leaves a lasting rearrangement of the film. In 1, the form relaxes to another structure in HSE06. In 6, the form lies over another that a wider search found at its site.", "r²SCAN, whole hole": -0.03, "r²SCAN, half a hole": -0.09, "LAK, whole hole": -0.04}, {"member": "In:Ga:Zn = 1:1:4, cooled at 10 K/ps", "note": "Over 24 values, with a standard error of about 0.05. In 6, the form leaves a lasting rearrangement of the film. In 2, the form lies over another that a wider search found at its site.", "r²SCAN, whole hole": -0.12, "r²SCAN, half a hole": -0.16, "LAK, whole hole": -0.14}], "agreement": {"margin": 0.08, "all methods": {"on_each_member's_sign": {"agree": 2, "disagree": 0, "too_close_to_tell": 2}, "on_each_pair's_order": {"agree": 0, "disagree": 0, "too_close_to_tell": 6}}, "r²SCAN, half a hole against r²SCAN, whole hole": {"on_each_member's_sign": {"agree": 2, "disagree": 0, "too_close_to_tell": 2}, "on_each_pair's_order": {"agree": 0, "disagree": 0, "too_close_to_tell": 6}, "mean_difference": -0.0475, "mean_absolute_difference_as_percent_of_the_mean_size": null, "mean_absolute_difference_in_changes_between_members_as_percent_of_their_mean_size": null}, "LAK, whole hole against r²SCAN, whole hole": {"on_each_member's_sign": {"agree": 2, "disagree": 0, "too_close_to_tell": 2}, "on_each_pair's_order": {"agree": 1, "disagree": 0, "too_close_to_tell": 5}, "mean_difference": -0.015, "mean_absolute_difference_as_percent_of_the_mean_size": null, "mean_absolute_difference_in_changes_between_members_as_percent_of_their_mean_size": null}}}, {"quantity": "the mean over a film of the change from the perfect film in the mean energy of the most changed O within 4 Å at charge 0, in eV", "methods_and_checks": ["Plane-wave PAW DFT in VASP 6.6.1, with the potentials In_d, Ga_d_GW, Zn, O and H, at 450 eV, in a periodic amorphous cell of about 72 metal atoms, made self-consistent at the one k-point (¼, ¼, ¼). Each run begins with a rough one in PBEsol, which in a charged cell gives a BRMIX warning, as it starts from neutral atoms. Every run is a single point at a structure that r²SCAN relaxed in our DFT code, in a cell that a learned potential had quenched. A defect's structure is a minimum from a search about one site. It needn't be the lowest there, nor its charge the stable one. The cell has one defect for about 100 O, and a uniform background cancels any charge. Its O are matched to the perfect film's by the least movement, which also names any vacant site, and a distance from the defect is from the nearest of that site and its H. The O K edge is the absorption of X-rays by one O's 1s electron, in the dipole approximation, as the mean of three polarisations. The cell is made self-consistent, without spin, with a whole 1s electron or half of one taken from that O and from the cell, in the meta-GGA r²SCAN or LAK. With that density held, the empty levels are found at four special k-points. A line's energy is its level, plus the cost in total energy of the whole hole in the same functional, plus one constant for each method, which puts crystalline ZnO's highest peak at 537.6 eV, the median of seven published spectra, which span 1.1 eV. Lines are Gaussians, 1 eV wide at half height, and there are no vibrations or excitations of a second electron. Everything is for 528 to 548 eV. The edge is where the cross-section first reaches 0.25 Mb, the mean energy is weighted by it, and a peak is a maximum that stands out by 3% of the highest. An initial-state shift is the depth of r²SCAN's 1s level with no hole, less the mean in the perfect cell. For that, the levels of the half of the atoms that lie furthest from the defect are aligned with the perfect cell's. The O is the hydroxyl's, or at a vacancy the one within 4 Å whose level the vacancy changes most, up or down. It's compared with the O at the same site of the perfect film. A film's spectrum would be the mean over all its O. In, Ga and Zn count as bonded to O within 2.65, 2.35 and 2.5 Å, and to H within 2.45, 2.2 and 2.25, and H to O within 1.3. At three sites in r²SCAN with a whole hole, a 3×3×3 mesh in place of the four k-points changed the cross-section by 1% on average, and moved the edge and peaks by at most 0.1 eV, though a faint peak can come or go. No larger cell was tried, and no second code has repeated a spectrum. Six measured peaks of crystalline β-Ga₂O₃, In₂O₃ and Mg(OH)₂ were compared with our nearest ones. On the scale that we had fixed beforehand, from the highest peaks of ZnO and MgO, r²SCAN's with a whole hole were 1.0 eV off on average, or 30% of the peaks' spacing, which misses our bar of 15%. That matched different peaks of MgO, so after seeing the spectra we set the scale here on ZnO alone. On it the miss is 0.5 eV (15%) with a whole hole in either functional, which is no fresh test. Half a hole does as well on the oxides, but gives no separate first peak in the hydroxide. The heights weren't checked, and we found no measured spectrum of a film like these or of a defect. Sites with no such form, which can be most of them, give no value. Two sites that lead to one form count once, and a quantity is over those that have it in all its methods. The methods share their atoms, so they can agree on a difference that is only the sample's scatter."], "members": [{"member": "In:Ga:Zn = 1:1:0, cooled at 10 K/ps", "note": "Over 32 values, with a standard error of about 0.04. In 1, the form is shallow in r²SCAN, and may ionise in a larger cell. In 4, the form leaves a lasting rearrangement of the film. In 1, the form relaxes to another structure in HSE06.", "r²SCAN, whole hole": -0.07, "r²SCAN, half a hole": -0.17, "LAK, whole hole": -0.07}, {"member": "In:Ga:Zn = 1:1:1, cooled at 10 K/ps", "note": "Over 64 values, with a standard error of about 0.03. In 6, the form is shallow in r²SCAN, and may ionise in a larger cell. In 7, the form leaves a lasting rearrangement of the film.", "r²SCAN, whole hole": -0.06, "r²SCAN, half a hole": -0.14, "LAK, whole hole": -0.06}, {"member": "In:Ga:Zn = 1:1:2, cooled at 30 K/ps", "note": "Over 32 values, with a standard error of about 0.04. In 6, the form leaves a lasting rearrangement of the film. In 1, the form relaxes to another structure in HSE06. In 1, the form is shallow in r²SCAN, and may ionise in a larger cell.", "r²SCAN, whole hole": 0.0, "r²SCAN, half a hole": -0.07, "LAK, whole hole": 0.0}, {"member": "In:Ga:Zn = 1:1:4, cooled at 10 K/ps", "note": "Over 25 values, with a standard error of about 0.04. In 2, the form is shallow in r²SCAN, and may ionise in a larger cell. In 1, the form lies over another that a wider search found at its site. In 2, the form leaves a lasting rearrangement of the film.", "r²SCAN, whole hole": -0.07, "r²SCAN, half a hole": -0.13, "LAK, whole hole": -0.07}], "agreement": {"margin": 0.06, "all methods": {"on_each_member's_sign": {"agree": 2, "disagree": 0, "too_close_to_tell": 2}, "on_each_pair's_order": {"agree": 1, "disagree": 0, "too_close_to_tell": 5}}, "r²SCAN, half a hole against r²SCAN, whole hole": {"on_each_member's_sign": {"agree": 2, "disagree": 0, "too_close_to_tell": 2}, "on_each_pair's_order": {"agree": 1, "disagree": 0, "too_close_to_tell": 5}, "mean_difference": -0.0775, "mean_absolute_difference_as_percent_of_the_mean_size": null, "mean_absolute_difference_in_changes_between_members_as_percent_of_their_mean_size": null}, "LAK, whole hole against r²SCAN, whole hole": {"on_each_member's_sign": {"agree": 2, "disagree": 0, "too_close_to_tell": 2}, "on_each_pair's_order": {"agree": 2, "disagree": 0, "too_close_to_tell": 4}, "mean_difference": 0.0, "mean_absolute_difference_as_percent_of_the_mean_size": null, "mean_absolute_difference_in_changes_between_members_as_percent_of_their_mean_size": null}}}, {"quantity": "the mean over a film of the edge of the most changed O within 4 Å at charge +2, in eV", "methods_and_checks": ["Plane-wave PAW DFT in VASP 6.6.1, with the potentials In_d, Ga_d_GW, Zn, O and H, at 450 eV, in a periodic amorphous cell of about 72 metal atoms, made self-consistent at the one k-point (¼, ¼, ¼). Each run begins with a rough one in PBEsol, which in a charged cell gives a BRMIX warning, as it starts from neutral atoms. Every run is a single point at a structure that r²SCAN relaxed in our DFT code, in a cell that a learned potential had quenched. A defect's structure is a minimum from a search about one site. It needn't be the lowest there, nor its charge the stable one. The cell has one defect for about 100 O, and a uniform background cancels any charge. Its O are matched to the perfect film's by the least movement, which also names any vacant site, and a distance from the defect is from the nearest of that site and its H. The O K edge is the absorption of X-rays by one O's 1s electron, in the dipole approximation, as the mean of three polarisations. The cell is made self-consistent, without spin, with a whole 1s electron or half of one taken from that O and from the cell, in the meta-GGA r²SCAN or LAK. With that density held, the empty levels are found at four special k-points. A line's energy is its level, plus the cost in total energy of the whole hole in the same functional, plus one constant for each method, which puts crystalline ZnO's highest peak at 537.6 eV, the median of seven published spectra, which span 1.1 eV. Lines are Gaussians, 1 eV wide at half height, and there are no vibrations or excitations of a second electron. Everything is for 528 to 548 eV. The edge is where the cross-section first reaches 0.25 Mb, the mean energy is weighted by it, and a peak is a maximum that stands out by 3% of the highest. An initial-state shift is the depth of r²SCAN's 1s level with no hole, less the mean in the perfect cell. For that, the levels of the half of the atoms that lie furthest from the defect are aligned with the perfect cell's. The O is the hydroxyl's, or at a vacancy the one within 4 Å whose level the vacancy changes most, up or down. It's compared with the O at the same site of the perfect film. A film's spectrum would be the mean over all its O. In, Ga and Zn count as bonded to O within 2.65, 2.35 and 2.5 Å, and to H within 2.45, 2.2 and 2.25, and H to O within 1.3. At three sites in r²SCAN with a whole hole, a 3×3×3 mesh in place of the four k-points changed the cross-section by 1% on average, and moved the edge and peaks by at most 0.1 eV, though a faint peak can come or go. No larger cell was tried, and no second code has repeated a spectrum. Six measured peaks of crystalline β-Ga₂O₃, In₂O₃ and Mg(OH)₂ were compared with our nearest ones. On the scale that we had fixed beforehand, from the highest peaks of ZnO and MgO, r²SCAN's with a whole hole were 1.0 eV off on average, or 30% of the peaks' spacing, which misses our bar of 15%. That matched different peaks of MgO, so after seeing the spectra we set the scale here on ZnO alone. On it the miss is 0.5 eV (15%) with a whole hole in either functional, which is no fresh test. Half a hole does as well on the oxides, but gives no separate first peak in the hydroxide. The heights weren't checked, and we found no measured spectrum of a film like these or of a defect. Sites with no such form, which can be most of them, give no value. Two sites that lead to one form count once, and a quantity is over those that have it in all its methods. The methods share their atoms, so they can agree on a difference that is only the sample's scatter."], "members": [{"member": "In:Ga:Zn = 1:1:0, cooled at 10 K/ps", "note": "Over 38 values, with a standard error of about 0.09. In 12, the form leaves a lasting rearrangement of the film. In 12, the form lies over another that a wider search found at its site. In 1, the form relaxes to another structure in HSE06.", "r²SCAN, whole hole": 531.87, "r²SCAN, half a hole": 531.76, "LAK, whole hole": 531.8}, {"member": "In:Ga:Zn = 1:1:1, cooled at 10 K/ps", "note": "Over 71 values, with a standard error of about 0.06. In 12, the form lies over another that a wider search found at its site. In 19, the form leaves a lasting rearrangement of the film.", "r²SCAN, whole hole": 531.89, "r²SCAN, half a hole": 531.77, "LAK, whole hole": 531.8}, {"member": "In:Ga:Zn = 1:1:2, cooled at 30 K/ps", "note": "Over 35 values, with a standard error of about 0.09. In 18, the form leaves a lasting rearrangement of the film. In 1, the form relaxes to another structure in HSE06. In 6, the form lies over another that a wider search found at its site.", "r²SCAN, whole hole": 531.82, "r²SCAN, half a hole": 531.71, "LAK, whole hole": 531.69}, {"member": "In:Ga:Zn = 1:1:4, cooled at 10 K/ps", "note": "Over 24 values, with a standard error of about 0.11. In 6, the form leaves a lasting rearrangement of the film. In 2, the form lies over another that a wider search found at its site.", "r²SCAN, whole hole": 531.93, "r²SCAN, half a hole": 531.77, "LAK, whole hole": 531.83}], "agreement": {"margin": 0.15, "all methods": {"on_each_member's_sign": {"agree": 4, "disagree": 0}, "on_each_pair's_order": {"agree": 0, "disagree": 0, "too_close_to_tell": 6}}, "r²SCAN, half a hole against r²SCAN, whole hole": {"on_each_member's_sign": {"agree": 4, "disagree": 0}, "on_each_pair's_order": {"agree": 0, "disagree": 0, "too_close_to_tell": 6}, "mean_difference": -0.125, "mean_absolute_difference_as_percent_of_the_mean_size": 0.0, "mean_absolute_difference_in_changes_between_members_as_percent_of_their_mean_size": null}, "LAK, whole hole against r²SCAN, whole hole": {"on_each_member's_sign": {"agree": 4, "disagree": 0}, "on_each_pair's_order": {"agree": 0, "disagree": 0, "too_close_to_tell": 6}, "mean_difference": -0.0975, "mean_absolute_difference_as_percent_of_the_mean_size": 0.0, "mean_absolute_difference_in_changes_between_members_as_percent_of_their_mean_size": null}}}, {"quantity": "the mean over a film of the edge of the most changed O within 4 Å at charge 0, in eV", "methods_and_checks": ["Plane-wave PAW DFT in VASP 6.6.1, with the potentials In_d, Ga_d_GW, Zn, O and H, at 450 eV, in a periodic amorphous cell of about 72 metal atoms, made self-consistent at the one k-point (¼, ¼, ¼). Each run begins with a rough one in PBEsol, which in a charged cell gives a BRMIX warning, as it starts from neutral atoms. Every run is a single point at a structure that r²SCAN relaxed in our DFT code, in a cell that a learned potential had quenched. A defect's structure is a minimum from a search about one site. It needn't be the lowest there, nor its charge the stable one. The cell has one defect for about 100 O, and a uniform background cancels any charge. Its O are matched to the perfect film's by the least movement, which also names any vacant site, and a distance from the defect is from the nearest of that site and its H. The O K edge is the absorption of X-rays by one O's 1s electron, in the dipole approximation, as the mean of three polarisations. The cell is made self-consistent, without spin, with a whole 1s electron or half of one taken from that O and from the cell, in the meta-GGA r²SCAN or LAK. With that density held, the empty levels are found at four special k-points. A line's energy is its level, plus the cost in total energy of the whole hole in the same functional, plus one constant for each method, which puts crystalline ZnO's highest peak at 537.6 eV, the median of seven published spectra, which span 1.1 eV. Lines are Gaussians, 1 eV wide at half height, and there are no vibrations or excitations of a second electron. Everything is for 528 to 548 eV. The edge is where the cross-section first reaches 0.25 Mb, the mean energy is weighted by it, and a peak is a maximum that stands out by 3% of the highest. An initial-state shift is the depth of r²SCAN's 1s level with no hole, less the mean in the perfect cell. For that, the levels of the half of the atoms that lie furthest from the defect are aligned with the perfect cell's. The O is the hydroxyl's, or at a vacancy the one within 4 Å whose level the vacancy changes most, up or down. It's compared with the O at the same site of the perfect film. A film's spectrum would be the mean over all its O. In, Ga and Zn count as bonded to O within 2.65, 2.35 and 2.5 Å, and to H within 2.45, 2.2 and 2.25, and H to O within 1.3. At three sites in r²SCAN with a whole hole, a 3×3×3 mesh in place of the four k-points changed the cross-section by 1% on average, and moved the edge and peaks by at most 0.1 eV, though a faint peak can come or go. No larger cell was tried, and no second code has repeated a spectrum. Six measured peaks of crystalline β-Ga₂O₃, In₂O₃ and Mg(OH)₂ were compared with our nearest ones. On the scale that we had fixed beforehand, from the highest peaks of ZnO and MgO, r²SCAN's with a whole hole were 1.0 eV off on average, or 30% of the peaks' spacing, which misses our bar of 15%. That matched different peaks of MgO, so after seeing the spectra we set the scale here on ZnO alone. On it the miss is 0.5 eV (15%) with a whole hole in either functional, which is no fresh test. Half a hole does as well on the oxides, but gives no separate first peak in the hydroxide. The heights weren't checked, and we found no measured spectrum of a film like these or of a defect. Sites with no such form, which can be most of them, give no value. Two sites that lead to one form count once, and a quantity is over those that have it in all its methods. The methods share their atoms, so they can agree on a difference that is only the sample's scatter."], "members": [{"member": "In:Ga:Zn = 1:1:0, cooled at 10 K/ps", "note": "Over 32 values, with a standard error of about 0.11. In 1, the form is shallow in r²SCAN, and may ionise in a larger cell. In 4, the form leaves a lasting rearrangement of the film. In 1, the form relaxes to another structure in HSE06.", "r²SCAN, whole hole": 531.7, "r²SCAN, half a hole": 531.59, "LAK, whole hole": 531.65}, {"member": "In:Ga:Zn = 1:1:1, cooled at 10 K/ps", "note": "Over 64 values, with a standard error of about 0.06. In 6, the form is shallow in r²SCAN, and may ionise in a larger cell. In 7, the form leaves a lasting rearrangement of the film.", "r²SCAN, whole hole": 531.78, "r²SCAN, half a hole": 531.63, "LAK, whole hole": 531.72}, {"member": "In:Ga:Zn = 1:1:2, cooled at 30 K/ps", "note": "Over 32 values, with a standard error of about 0.08. In 6, the form leaves a lasting rearrangement of the film. In 1, the form relaxes to another structure in HSE06. In 1, the form is shallow in r²SCAN, and may ionise in a larger cell.", "r²SCAN, whole hole": 531.91, "r²SCAN, half a hole": 531.78, "LAK, whole hole": 531.83}, {"member": "In:Ga:Zn = 1:1:4, cooled at 10 K/ps", "note": "Over 25 values, with a standard error of about 0.08. In 2, the form is shallow in r²SCAN, and may ionise in a larger cell. In 1, the form lies over another that a wider search found at its site. In 2, the form leaves a lasting rearrangement of the film.", "r²SCAN, whole hole": 531.87, "r²SCAN, half a hole": 531.65, "LAK, whole hole": 531.8}], "agreement": {"margin": 0.16, "all methods": {"on_each_member's_sign": {"agree": 4, "disagree": 0}, "on_each_pair's_order": {"agree": 1, "disagree": 0, "too_close_to_tell": 5}}, "r²SCAN, half a hole against r²SCAN, whole hole": {"on_each_member's_sign": {"agree": 4, "disagree": 0}, "on_each_pair's_order": {"agree": 1, "disagree": 0, "too_close_to_tell": 5}, "mean_difference": -0.153, "mean_absolute_difference_as_percent_of_the_mean_size": 0.0, "mean_absolute_difference_in_changes_between_members_as_percent_of_their_mean_size": null}, "LAK, whole hole against r²SCAN, whole hole": {"on_each_member's_sign": {"agree": 4, "disagree": 0}, "on_each_pair's_order": {"agree": 1, "disagree": 0, "too_close_to_tell": 5}, "mean_difference": -0.065, "mean_absolute_difference_as_percent_of_the_mean_size": 0.0, "mean_absolute_difference_in_changes_between_members_as_percent_of_their_mean_size": null}}}, {"quantity": "the mean over a film of the mean energy of the most changed O within 4 Å at charge +2, in eV", "methods_and_checks": ["Plane-wave PAW DFT in VASP 6.6.1, with the potentials In_d, Ga_d_GW, Zn, O and H, at 450 eV, in a periodic amorphous cell of about 72 metal atoms, made self-consistent at the one k-point (¼, ¼, ¼). Each run begins with a rough one in PBEsol, which in a charged cell gives a BRMIX warning, as it starts from neutral atoms. Every run is a single point at a structure that r²SCAN relaxed in our DFT code, in a cell that a learned potential had quenched. A defect's structure is a minimum from a search about one site. It needn't be the lowest there, nor its charge the stable one. The cell has one defect for about 100 O, and a uniform background cancels any charge. Its O are matched to the perfect film's by the least movement, which also names any vacant site, and a distance from the defect is from the nearest of that site and its H. The O K edge is the absorption of X-rays by one O's 1s electron, in the dipole approximation, as the mean of three polarisations. The cell is made self-consistent, without spin, with a whole 1s electron or half of one taken from that O and from the cell, in the meta-GGA r²SCAN or LAK. With that density held, the empty levels are found at four special k-points. A line's energy is its level, plus the cost in total energy of the whole hole in the same functional, plus one constant for each method, which puts crystalline ZnO's highest peak at 537.6 eV, the median of seven published spectra, which span 1.1 eV. Lines are Gaussians, 1 eV wide at half height, and there are no vibrations or excitations of a second electron. Everything is for 528 to 548 eV. The edge is where the cross-section first reaches 0.25 Mb, the mean energy is weighted by it, and a peak is a maximum that stands out by 3% of the highest. An initial-state shift is the depth of r²SCAN's 1s level with no hole, less the mean in the perfect cell. For that, the levels of the half of the atoms that lie furthest from the defect are aligned with the perfect cell's. The O is the hydroxyl's, or at a vacancy the one within 4 Å whose level the vacancy changes most, up or down. It's compared with the O at the same site of the perfect film. A film's spectrum would be the mean over all its O. In, Ga and Zn count as bonded to O within 2.65, 2.35 and 2.5 Å, and to H within 2.45, 2.2 and 2.25, and H to O within 1.3. At three sites in r²SCAN with a whole hole, a 3×3×3 mesh in place of the four k-points changed the cross-section by 1% on average, and moved the edge and peaks by at most 0.1 eV, though a faint peak can come or go. No larger cell was tried, and no second code has repeated a spectrum. Six measured peaks of crystalline β-Ga₂O₃, In₂O₃ and Mg(OH)₂ were compared with our nearest ones. On the scale that we had fixed beforehand, from the highest peaks of ZnO and MgO, r²SCAN's with a whole hole were 1.0 eV off on average, or 30% of the peaks' spacing, which misses our bar of 15%. That matched different peaks of MgO, so after seeing the spectra we set the scale here on ZnO alone. On it the miss is 0.5 eV (15%) with a whole hole in either functional, which is no fresh test. Half a hole does as well on the oxides, but gives no separate first peak in the hydroxide. The heights weren't checked, and we found no measured spectrum of a film like these or of a defect. Sites with no such form, which can be most of them, give no value. Two sites that lead to one form count once, and a quantity is over those that have it in all its methods. The methods share their atoms, so they can agree on a difference that is only the sample's scatter."], "members": [{"member": "In:Ga:Zn = 1:1:0, cooled at 10 K/ps", "note": "Over 38 values, with a standard error of about 0.05. In 12, the form leaves a lasting rearrangement of the film. In 12, the form lies over another that a wider search found at its site. In 1, the form relaxes to another structure in HSE06.", "r²SCAN, whole hole": 538.47, "r²SCAN, half a hole": 538.7, "LAK, whole hole": 538.43}, {"member": "In:Ga:Zn = 1:1:1, cooled at 10 K/ps", "note": "Over 71 values, with a standard error of about 0.03. In 12, the form lies over another that a wider search found at its site. In 19, the form leaves a lasting rearrangement of the film.", "r²SCAN, whole hole": 538.46, "r²SCAN, half a hole": 538.68, "LAK, whole hole": 538.41}, {"member": "In:Ga:Zn = 1:1:2, cooled at 30 K/ps", "note": "Over 35 values, with a standard error of about 0.04. In 18, the form leaves a lasting rearrangement of the film. In 1, the form relaxes to another structure in HSE06. In 6, the form lies over another that a wider search found at its site.", "r²SCAN, whole hole": 538.49, "r²SCAN, half a hole": 538.72, "LAK, whole hole": 538.43}, {"member": "In:Ga:Zn = 1:1:4, cooled at 10 K/ps", "note": "Over 24 values, with a standard error of about 0.05. In 6, the form leaves a lasting rearrangement of the film. In 2, the form lies over another that a wider search found at its site.", "r²SCAN, whole hole": 538.45, "r²SCAN, half a hole": 538.66, "LAK, whole hole": 538.39}], "agreement": {"margin": 0.07, "all methods": {"on_each_member's_sign": {"agree": 4, "disagree": 0}, "on_each_pair's_order": {"agree": 0, "disagree": 0, "too_close_to_tell": 6}}, "r²SCAN, half a hole against r²SCAN, whole hole": {"on_each_member's_sign": {"agree": 4, "disagree": 0}, "on_each_pair's_order": {"agree": 0, "disagree": 0, "too_close_to_tell": 6}, "mean_difference": 0.222, "mean_absolute_difference_as_percent_of_the_mean_size": 0.0, "mean_absolute_difference_in_changes_between_members_as_percent_of_their_mean_size": null}, "LAK, whole hole against r²SCAN, whole hole": {"on_each_member's_sign": {"agree": 4, "disagree": 0}, "on_each_pair's_order": {"agree": 0, "disagree": 0, "too_close_to_tell": 6}, "mean_difference": -0.0525, "mean_absolute_difference_as_percent_of_the_mean_size": 0.0, "mean_absolute_difference_in_changes_between_members_as_percent_of_their_mean_size": null}}}, {"quantity": "the mean over a film of the mean energy of the most changed O within 4 Å at charge 0, in eV", "methods_and_checks": ["Plane-wave PAW DFT in VASP 6.6.1, with the potentials In_d, Ga_d_GW, Zn, O and H, at 450 eV, in a periodic amorphous cell of about 72 metal atoms, made self-consistent at the one k-point (¼, ¼, ¼). Each run begins with a rough one in PBEsol, which in a charged cell gives a BRMIX warning, as it starts from neutral atoms. Every run is a single point at a structure that r²SCAN relaxed in our DFT code, in a cell that a learned potential had quenched. A defect's structure is a minimum from a search about one site. It needn't be the lowest there, nor its charge the stable one. The cell has one defect for about 100 O, and a uniform background cancels any charge. Its O are matched to the perfect film's by the least movement, which also names any vacant site, and a distance from the defect is from the nearest of that site and its H. The O K edge is the absorption of X-rays by one O's 1s electron, in the dipole approximation, as the mean of three polarisations. The cell is made self-consistent, without spin, with a whole 1s electron or half of one taken from that O and from the cell, in the meta-GGA r²SCAN or LAK. With that density held, the empty levels are found at four special k-points. A line's energy is its level, plus the cost in total energy of the whole hole in the same functional, plus one constant for each method, which puts crystalline ZnO's highest peak at 537.6 eV, the median of seven published spectra, which span 1.1 eV. Lines are Gaussians, 1 eV wide at half height, and there are no vibrations or excitations of a second electron. Everything is for 528 to 548 eV. The edge is where the cross-section first reaches 0.25 Mb, the mean energy is weighted by it, and a peak is a maximum that stands out by 3% of the highest. An initial-state shift is the depth of r²SCAN's 1s level with no hole, less the mean in the perfect cell. For that, the levels of the half of the atoms that lie furthest from the defect are aligned with the perfect cell's. The O is the hydroxyl's, or at a vacancy the one within 4 Å whose level the vacancy changes most, up or down. It's compared with the O at the same site of the perfect film. A film's spectrum would be the mean over all its O. In, Ga and Zn count as bonded to O within 2.65, 2.35 and 2.5 Å, and to H within 2.45, 2.2 and 2.25, and H to O within 1.3. At three sites in r²SCAN with a whole hole, a 3×3×3 mesh in place of the four k-points changed the cross-section by 1% on average, and moved the edge and peaks by at most 0.1 eV, though a faint peak can come or go. No larger cell was tried, and no second code has repeated a spectrum. Six measured peaks of crystalline β-Ga₂O₃, In₂O₃ and Mg(OH)₂ were compared with our nearest ones. On the scale that we had fixed beforehand, from the highest peaks of ZnO and MgO, r²SCAN's with a whole hole were 1.0 eV off on average, or 30% of the peaks' spacing, which misses our bar of 15%. That matched different peaks of MgO, so after seeing the spectra we set the scale here on ZnO alone. On it the miss is 0.5 eV (15%) with a whole hole in either functional, which is no fresh test. Half a hole does as well on the oxides, but gives no separate first peak in the hydroxide. The heights weren't checked, and we found no measured spectrum of a film like these or of a defect. Sites with no such form, which can be most of them, give no value. Two sites that lead to one form count once, and a quantity is over those that have it in all its methods. The methods share their atoms, so they can agree on a difference that is only the sample's scatter."], "members": [{"member": "In:Ga:Zn = 1:1:0, cooled at 10 K/ps", "note": "Over 32 values, with a standard error of about 0.06. In 1, the form is shallow in r²SCAN, and may ionise in a larger cell. In 4, the form leaves a lasting rearrangement of the film. In 1, the form relaxes to another structure in HSE06.", "r²SCAN, whole hole": 538.52, "r²SCAN, half a hole": 538.71, "LAK, whole hole": 538.5}, {"member": "In:Ga:Zn = 1:1:1, cooled at 10 K/ps", "note": "Over 64 values, with a standard error of about 0.03. In 6, the form is shallow in r²SCAN, and may ionise in a larger cell. In 7, the form leaves a lasting rearrangement of the film.", "r²SCAN, whole hole": 538.51, "r²SCAN, half a hole": 538.69, "LAK, whole hole": 538.48}, {"member": "In:Ga:Zn = 1:1:2, cooled at 30 K/ps", "note": "Over 32 values, with a standard error of about 0.05. In 6, the form leaves a lasting rearrangement of the film. In 1, the form relaxes to another structure in HSE06. In 1, the form is shallow in r²SCAN, and may ionise in a larger cell.", "r²SCAN, whole hole": 538.51, "r²SCAN, half a hole": 538.72, "LAK, whole hole": 538.47}, {"member": "In:Ga:Zn = 1:1:4, cooled at 10 K/ps", "note": "Over 25 values, with a standard error of about 0.05. In 2, the form is shallow in r²SCAN, and may ionise in a larger cell. In 1, the form lies over another that a wider search found at its site. In 2, the form leaves a lasting rearrangement of the film.", "r²SCAN, whole hole": 538.54, "r²SCAN, half a hole": 538.73, "LAK, whole hole": 538.49}], "agreement": {"margin": 0.08, "all methods": {"on_each_member's_sign": {"agree": 4, "disagree": 0}, "on_each_pair's_order": {"agree": 0, "disagree": 0, "too_close_to_tell": 6}}, "r²SCAN, half a hole against r²SCAN, whole hole": {"on_each_member's_sign": {"agree": 4, "disagree": 0}, "on_each_pair's_order": {"agree": 0, "disagree": 0, "too_close_to_tell": 6}, "mean_difference": 0.193, "mean_absolute_difference_as_percent_of_the_mean_size": 0.0, "mean_absolute_difference_in_changes_between_members_as_percent_of_their_mean_size": null}, "LAK, whole hole against r²SCAN, whole hole": {"on_each_member's_sign": {"agree": 4, "disagree": 0}, "on_each_pair's_order": {"agree": 0, "disagree": 0, "too_close_to_tell": 6}, "mean_difference": -0.035, "mean_absolute_difference_as_percent_of_the_mean_size": 0.0, "mean_absolute_difference_in_changes_between_members_as_percent_of_their_mean_size": null}}}]}